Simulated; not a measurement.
{"formula": "NiAsF", "space_group": "P2/m", "property": "band gap", "method": {"name": "HSE06, without phonons or spin–orbit coupling", "program": "dft", "known_error": "In our tests HSE06 left no gap in two magnets that are measured to have one of about 1 eV or more."}, "notes": ["The calculation keeps the crystal's symmetry, so it could miss a gap that needs orbitals or charges to order, or atoms to pair.", "The remaining notes are on the crystal's structure and ground state.", "Without a U, r²SCAN can turn an insulating oxide or halide with moments into a metal.", "r²SCAN can give a metal moments that are too large, or that the real one lacks, and can choose the wrong order."], "values": {"band_gap_eV": 0.0}, "structure": {"cell": {"a": 5.098, "b": 2.916, "c": 5.921, "beta": 103.4}, "sites": [["Ni", "1a", 0, 0, 0], ["Ni", "1h", 0.5, 0.5, 0.5], ["As", "2m", 0.2024, 0, 0.6526], ["F", "2n", 0.2468, 0.5, 0.1597]], "relaxed_in": "r²SCAN", "starting_structure": "a calculated one from the Open Quantum Materials Database"}, "ground_state": {"method": "r²SCAN", "program": "dft", "energy_above_hull_meV_per_atom": 214, "band_gap_eV": 0.0, "magnetic_order": "antiferromagnetic"}, "run_times": {"this_property": ["HSE06 single point with band energies, 2 runs (12 atoms, 108 k-points, bands at 11 k-points, spin-polarised): 42 s to 1.8 min each on 16 vCPUs.", "PBEsol+U single point, 2 runs (12 atoms, 18 k-points, spin-polarised): 8 to 10 s each on 4 vCPUs (Intel Xeon).", "PBEsol+U search for the lowest filling of the orbitals (12 atoms, 18 k-points, spin-polarised, light settings): 22 s on 4 vCPUs (Intel Xeon).", "Together these used 42 vCPU-minutes."]}}